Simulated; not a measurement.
{"material": "amorphous SiO₂/largely crystalline HfO₂ with an oxide layer of 75% Ag and 25% Mo", "family": "dipole layers between amorphous silica and largely crystalline hafnia", "design": {"dopant": "Mo", "codopant": "Ag", "share": 75}, "added_cations_1e14_per_cm2": {"Ag": 5.44, "Mo": 1.81}, "method": "Learned potentials made this structure. NEP89 quenched the two films, and PET-MAD relaxed them, and then, with every mass set to 25 u, melted the middle of the stack at 5000 K, held it at 3200 K for 4.5 ps, cooled it to 1400 K in 9 ps and then to 100 K, and relaxed it. r²SCAN at 500 eV (PAW, Γ point, dipole correction) then relaxed it for up to 12 steps, towards 0.12 eV/Å. Atoms tagged 0 stayed where the potentials put them, and those tagged 2 moved as one body. The undoped stacks' and crystalline oxides' values were calculated beforehand in the DFT code, with the same PAW files. A threshold shift is the vacuum step of a blank, which is the same stack with a layer of HfO₂, less this stack's.", "check_against_measurements": "This method missed its check: for six elements, differences between mean shifts were 0.32 V off, where 0.25 was allowed and predicting no change gives 0.44. That supports a large change's direction, and not its size. The other quantities are unchecked. No measured shift was compared for Ag. No measured shift was compared for Mo.", "limits": "There is no silicon channel, gate metal or fixed charge, and the layer was put at the interface by hand. The potentials have no explicit long-range electrostatics. PET-MAD's energies favour large dipoles more than r²SCAN's do, so it probably exaggerates differences between layers. The slab's free faces can set its gap. The melt's height is fixed by an assumed volume for each oxide, which the added thickness mostly repeats.", "note": "This is one small glass. Its step scatters from glass to glass by 0.6 to 1.2 V, depending on the layer, so only the mean of many is a prediction. A state's shares are as the DFT code divides it among the atoms, and another division would give other shares.", "zero_of_the_shifts": "The blank only adds HfO₂ to HfO₂, which should shift nothing, yet its vacuum step lies 0.26 ± 0.05 V from that of the stack with no layer, for an unknown cause. So the zero of these shifts is unsure by about that much, and those from the blank were mostly more negative than the measured ones.", "threshold_shift_of_all_cells_V": {"mean": -0.892, "standard_error": 0.084, "cells": 124, "mean_from_the_stack_with_no_layer": -0.617}, "r2SCAN": {"vacuum_step_hafnia_less_silica_eV": 0.464, "slab_gap_eV": 1.603, "highest_filled_state_shares": {"O": 0.59, "Si": 0.0, "Hf": 0.02, "Ag": 0.38, "Mo": 0.01}, "lowest_empty_state_shares": {"O": 0.34, "Si": 0.02, "Hf": 0.01, "Ag": 0.57, "Mo": 0.05}, "threshold_shift_V": -2.159, "largest_force_left_eV_per_angstrom": 0.087, "dopants": {"Ag": {"effective_coordination_number": 2.7, "oxygen_bond_angstrom": 2.25, "share_of_its_oxygens_on_Si": 0.07, "share_of_its_oxygens_on_Hf": 0.73}, "Mo": {"effective_coordination_number": 3.87, "oxygen_bond_angstrom": 1.773, "share_of_its_oxygens_on_Si": 0.0, "share_of_its_oxygens_on_Hf": 0.5}}, "Si_O_Si_bridges": 48, "oxygens_on_one_Si": 0, "O_O_bonds": 0}, "structure_from_the_learned_potentials": {"cell_angstrom": [10.5, 10.5, 29.0], "elements": "O O O O O Si Si O O O O O O O Si O O Si O O O Si Si Si Si O O Si O O O Si O Si O O O O O O O Si O O O Si O Si O O Si Si O O Si O Si O O Si Si O O O Si O Si O O Si O Si O O O O Hf Hf O Hf Hf O O O O O O O O Hf O O Hf Hf O Hf O Hf Hf O O O Hf O Hf Hf O Hf O Hf O O O O Hf O Hf Hf O Hf O Hf O Hf O O O O O O O O O O O O O O O Hf Hf Hf O O Ag O O Ag O Ag Mo Ag O O Ag O O Mo Ag O O", "tags": "00010000110000011110000101110100111110010010011010111110110100111001111021121221221111122221212221111121122211212212122211121112221211222121211211111111111111111", "positions_angstrom": [[8.595, 2.858, 5.152], [7.49, 2.323, 7.463], [4.572, 2.184, 7.747], [4.41, 6.346, 12.013], [8.938, 7.068, 8.404], [7.246, 3.088, 6.054], [4.482, 1.883, 6.158], [7.182, 4.684, 6.336], [6.203, 4.553, 13.936], [4.939, 0.031, 9.275], [0.291, 10.341, 7.817], [3.583, 8.041, 5.701], [9.866, 8.601, 6.111], [5.073, 6.066, 6.265], [10.054, 2.414, 5.755], [7.861, 2.997, 11.678], [1.916, 5.63, 11.973], [4.884, 1.644, 9.207], [3.755, 2.118, 10.27], [5.875, 2.416, 5.474], [7.478, 7.368, 6.302], [3.532, 6.531, 6.305], [8.811, 2.454, 8.385], [4.534, 7.945, 11.761], [6.568, 6.095, 6.839], [8.767, 3.751, 9.306], [8.72, 8.902, 12.387], [3.898, 2.18, 11.884], [2.935, 6.519, 7.825], [3.414, 4.954, 9.924], [10.207, 0.818, 5.417], [3.209, 9.513, 6.288], [5.464, 1.845, 12.33], [10.168, 8.81, 11.616], [0.866, 9.656, 12.345], [2.914, 1.013, 12.492], [9.011, 1.154, 9.32], [2.65, 5.409, 5.491], [6.499, 6.269, 8.46], [6.291, 2.166, 9.837], [4.184, 0.282, 5.913], [2.167, 3.931, 6.032], [0.968, 5.707, 9.53], [8.343, 9.506, 7.93], [10.048, 2.59, 7.365], [7.674, 6.803, 9.45], [3.652, 3.721, 12.296], [9.527, 10.202, 8.827], [7.807, 5.684, 10.638], [0.786, 3.398, 5.329], [3.391, 5.149, 11.55], [2.406, 10.032, 11.956], [9.973, 9.404, 10.135], [4.334, 8.18, 10.151], [0.574, 5.796, 11.114], [2.064, 4.099, 7.666], [3.715, 9.472, 9.374], [3.393, 8.85, 12.515], [1.741, 9.798, 5.693], [8.577, 4.26, 10.802], [8.673, 8.107, 7.135], [3.147, 9.31, 7.891], [2.519, 10.022, 10.333], [5.972, 8.531, 12.319], [7.313, 9.097, 11.572], [3.262, 2.797, 5.627], [2.335, 5.307, 8.737], [7.361, 8.214, 10.205], [7.257, 0.23, 11.406], [6.77, 1.77, 11.328], [10.483, 7.243, 11.484], [0.245, 10.005, 6.227], [3.962, 2.799, 23.781], [5.062, 2.819, 20.141], [4.947, 1.071, 18.142], [1.521, 2.798, 23.841], [8.867, 1.08, 19.712], [2.67, 4.548, 23.416], [9.17, 8.047, 21.827], [1.049, 9.776, 18.601], [0.082, 6.297, 22.317], [9.211, 9.803, 23.777], [5.067, 6.332, 20.148], [2.56, 2.766, 19.935], [9.0, 4.035, 15.72], [5.07, 9.805, 20.1], [10.2, 0.935, 18.118], [9.21, 2.802, 23.78], [6.769, 2.8, 23.834], [2.669, 1.047, 23.415], [6.45, 1.05, 22.016], [7.786, 6.313, 19.965], [7.916, 4.549, 23.408], [3.626, 4.583, 19.697], [1.52, 9.796, 23.84], [0.083, 2.799, 22.311], [9.173, 1.056, 21.823], [1.075, 2.782, 18.512], [3.665, 1.016, 19.696], [7.782, 9.828, 19.845], [2.197, 4.54, 18.238], [3.845, 5.136, 15.294], [2.669, 8.046, 23.417], [7.447, 1.181, 18.181], [1.007, 6.299, 18.466], [5.332, 6.3, 22.307], [6.446, 4.55, 22.017], [7.917, 8.049, 23.409], [7.428, 4.543, 18.228], [6.285, 2.845, 18.513], [3.922, 1.05, 21.829], [2.255, 8.115, 18.043], [6.77, 6.3, 23.832], [3.963, 9.802, 23.786], [8.876, 8.06, 19.69], [3.921, 8.054, 21.83], [3.692, 8.068, 19.67], [7.919, 1.05, 23.406], [1.198, 1.049, 22.025], [0.085, 9.797, 22.31], [10.305, 6.286, 20.137], [8.872, 4.544, 19.703], [1.157, 2.925, 16.37], [5.332, 2.799, 22.308], [4.934, 4.632, 18.153], [10.274, 8.112, 18.239], [10.31, 2.736, 20.142], [1.196, 4.55, 22.03], [1.522, 6.297, 23.848], [3.965, 6.3, 23.784], [10.309, 9.831, 20.198], [6.77, 9.8, 23.835], [2.208, 0.98, 18.149], [6.388, 6.111, 16.265], [9.167, 4.555, 21.824], [3.918, 4.554, 21.827], [9.211, 6.299, 23.788], [7.768, 2.814, 20.009], [1.198, 8.044, 22.028], [6.334, 9.824, 18.33], [5.331, 9.8, 22.311], [6.338, 6.322, 18.501], [2.517, 9.767, 19.996], [6.448, 8.051, 22.018], [3.456, 2.445, 16.591], [10.224, 4.488, 18.208], [2.536, 6.363, 19.887], [6.307, 1.206, 15.01], [6.738, 10.004, 16.224], [6.739, 8.066, 15.449], [0.248, 4.388, 15.717], [3.24, 6.875, 16.47], [7.488, 8.031, 18.147], [5.764, 3.015, 16.244], [8.811, 0.32, 16.441], [0.673, 4.397, 14.078], [9.996, 4.621, 11.476], [5.528, 4.708, 15.515], [8.225, 3.274, 13.916], [4.993, 8.06, 18.116], [0.788, 6.021, 16.343]]}, "structure_after_r2SCAN": {"cell_angstrom": [10.5, 10.5, 29.0], "elements": "O O O O O Si Si O O O O O O O Si O O Si O O O Si Si Si Si O O Si O O O Si O Si O O O O O O O Si O O O Si O Si O O Si Si O O Si O Si O O Si Si O O O Si O Si O O Si O Si O O O O Hf Hf O Hf Hf O O O O O O O O Hf O O Hf Hf O Hf O Hf Hf O O O Hf O Hf Hf O Hf O Hf O O O O Hf O Hf Hf O Hf O Hf O Hf O O O O O O O O O O O O O O O Hf Hf Hf O O Ag O O Ag O Ag Mo Ag O O Ag O O Mo Ag O O", "tags": "00010000110000011110000101110100111110010010011010111110110100111001111021121221221111122221212221111121122211212212122211121112221211222121211211111111111111111", "positions_angstrom": [[8.595, 2.858, 5.152], [7.49, 2.323, 7.463], [4.572, 2.184, 7.747], [4.432, 6.346, 11.977], [8.938, 7.068, 8.404], [7.246, 3.088, 6.054], [4.482, 1.883, 6.158], [7.182, 4.684, 6.336], [6.268, 4.797, 13.805], [4.933, 0.038, 9.275], [0.291, 10.341, 7.817], [3.583, 8.041, 5.701], [9.866, 8.601, 6.111], [5.073, 6.066, 6.265], [10.054, 2.414, 5.755], [7.845, 3.008, 11.678], [1.931, 5.704, 11.926], [4.877, 1.653, 9.215], [3.727, 2.127, 10.247], [5.875, 2.416, 5.474], [7.478, 7.368, 6.302], [3.532, 6.531, 6.305], [8.811, 2.454, 8.385], [4.53, 7.946, 11.746], [6.568, 6.095, 6.839], [8.762, 3.745, 9.31], [8.707, 8.922, 12.37], [3.871, 2.19, 11.864], [2.935, 6.519, 7.825], [3.414, 4.949, 9.911], [10.207, 0.818, 5.417], [3.209, 9.513, 6.288], [5.432, 1.874, 12.281], [10.154, 8.811, 11.614], [0.857, 9.649, 12.341], [2.892, 1.014, 12.469], [9.01, 1.152, 9.308], [2.65, 5.409, 5.491], [6.499, 6.269, 8.46], [6.285, 2.18, 9.822], [4.184, 0.282, 5.913], [2.167, 3.931, 6.032], [0.965, 5.715, 9.509], [8.343, 9.506, 7.93], [10.048, 2.59, 7.365], [7.676, 6.802, 9.458], [3.602, 3.728, 12.283], [9.527, 10.202, 8.827], [7.818, 5.681, 10.63], [0.786, 3.398, 5.329], [3.39, 5.164, 11.541], [2.396, 10.029, 11.948], [9.978, 9.412, 10.13], [4.328, 8.18, 10.135], [0.567, 5.806, 11.1], [2.064, 4.099, 7.666], [3.711, 9.478, 9.377], [3.384, 8.845, 12.494], [1.741, 9.798, 5.693], [8.573, 4.249, 10.82], [8.673, 8.107, 7.135], [3.147, 9.31, 7.891], [2.507, 10.016, 10.323], [5.961, 8.548, 12.291], [7.302, 9.12, 11.557], [3.262, 2.797, 5.627], [2.335, 5.307, 8.737], [7.361, 8.22, 10.195], [7.238, 0.249, 11.386], [6.756, 1.799, 11.325], [10.445, 7.246, 11.447], [0.245, 10.005, 6.227], [3.885, 3.04, 23.666], [4.984, 3.048, 20.026], [4.892, 1.318, 18.009], [1.443, 3.039, 23.727], [8.806, 1.313, 19.603], [2.593, 4.788, 23.301], [9.093, 8.288, 21.712], [0.985, 10.02, 18.488], [0.004, 6.538, 22.202], [9.134, 10.044, 23.662], [4.99, 6.579, 20.032], [2.486, 3.002, 19.816], [8.938, 4.391, 15.542], [5.005, 10.044, 19.97], [10.134, 1.18, 18.006], [9.133, 3.043, 23.665], [6.692, 3.041, 23.72], [2.592, 1.288, 23.3], [6.372, 1.291, 21.901], [7.718, 6.533, 19.859], [7.839, 4.79, 23.294], [3.555, 4.825, 19.582], [1.443, 10.037, 23.725], [0.006, 3.04, 22.196], [9.095, 1.297, 21.709], [1.006, 3.03, 18.404], [3.599, 1.26, 19.575], [7.717, 10.06, 19.747], [2.144, 4.782, 18.115], [3.875, 5.587, 15.002], [2.592, 8.287, 23.302], [7.388, 1.4, 18.056], [0.949, 6.547, 18.346], [5.254, 6.541, 22.192], [6.368, 4.791, 21.903], [7.839, 8.29, 23.294], [7.38, 4.762, 18.106], [6.222, 3.084, 18.431], [3.845, 1.291, 21.715], [2.202, 8.36, 17.92], [6.692, 6.541, 23.718], [3.885, 10.043, 23.672], [8.824, 8.283, 19.583], [3.844, 8.294, 21.715], [3.626, 8.304, 19.556], [7.842, 1.291, 23.292], [1.121, 1.29, 21.911], [0.008, 10.038, 22.196], [10.232, 6.517, 20.01], [8.815, 4.775, 19.586], [1.041, 3.144, 16.262], [5.255, 3.04, 22.193], [4.882, 4.868, 18.06], [10.219, 8.349, 18.133], [10.229, 2.983, 20.02], [1.119, 4.791, 21.915], [1.445, 6.538, 23.733], [3.888, 6.541, 23.669], [10.239, 10.077, 20.076], [6.693, 10.041, 23.72], [2.151, 1.222, 18.024], [6.359, 6.339, 16.185], [9.09, 4.796, 21.71], [3.841, 4.794, 21.712], [9.134, 6.54, 23.674], [7.687, 3.042, 19.897], [1.12, 8.285, 21.913], [6.296, 10.017, 18.261], [5.254, 10.041, 22.197], [6.28, 6.541, 18.408], [2.45, 10.011, 19.876], [6.37, 8.292, 21.903], [3.312, 2.544, 16.369], [10.166, 4.727, 18.078], [2.462, 6.611, 19.766], [6.012, 1.382, 15.455], [6.775, 10.116, 16.104], [6.605, 8.233, 15.25], [0.189, 4.655, 15.617], [3.215, 7.247, 16.278], [7.434, 8.254, 18.056], [5.545, 3.315, 16.076], [8.746, 0.882, 16.183], [0.666, 4.637, 13.992], [10.012, 4.615, 11.446], [5.493, 5.013, 15.329], [7.945, 3.009, 14.24], [4.938, 8.286, 17.997], [0.738, 6.288, 16.228]]}, "run_times": ["melt and quench of 2 cells with the learned potential PET-MAD, 64 runs (161 atoms): 1,907 to 6,423 s each on 4 vCPUs (AMD EPYC, Intel Xeon).", "r²SCAN relaxation, 124 runs (161 atoms): 119 to 1,151 s each on 16 vCPUs (AMD EPYC, Intel Xeon).", "HSE06 single point, 4 runs (161 atoms): 482 to 932 s each on 16 vCPUs (AMD EPYC, Intel Xeon)."]}